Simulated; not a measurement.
{"formula": "PbCO3", "space_group": "Pnma", "property": "electric field gradients and quadrupole couplings", "method": {"name": "r²SCAN", "program": "dft", "known_error": "In our tests on 74 crystals, 83 quadrupole couplings of various elements lay typically 10% from the measured ones, and within 25% four times in five, though small ones can be far off."}, "notes": ["The gradients are for atoms at rest. Vzz is the tensor's principal value of largest size. A coupling is the size of eQVzz/h, for the isotope's tabulated quadrupole moment Q (Stone, IAEA, INDC(NDS)-0833, 2021). A site's number counts its element's sites in the structure's order.", "Spin–orbit coupling is left out, which can move the gradients at and beside Pb. In our tests it moved some heavy elements' by next to nothing, and Bi's in Bi₂Se₃ by over half.", "We haven't compared a gradient at Pb with measurement, so the known error doesn't cover it.", "The remaining notes are on the crystal's structure and ground state.", "The gap in r²SCAN is typically 20 to 30% too narrow, by our tests.", "With spin–orbit coupling a gap in r²SCAN is usually too narrow, so it needn't be nearer the real one than the gap without."], "caution": "Some of these results are doubtful; see the notes after them.", "structure": {"cell": {"a": 6.094, "b": 5.189, "c": 8.529}, "sites": [["Pb", "4c", 0.2459, 0.25, 0.0831], ["C", "4c", 0.0886, 0.25, 0.7397], ["O", "4c", 0.097, 0.25, 0.5888], ["O", "8d", 0.0906, 0.0351, 0.8155]], "relaxed_in": "r²SCAN", "starting_structure": "a calculated one from the Materials Project"}, "values": {"sites": {"Pb": {"Vzz_1e21_V_per_m2": 9.56, "asymmetry": 0.42}, "C": {"Vzz_1e21_V_per_m2": 2.92, "asymmetry": 0.01}, "O1": {"Vzz_1e21_V_per_m2": 11.2, "asymmetry": 0.99, "isotope": "17O", "quadrupole_coupling_size_MHz": 6.95, "highest_NQR_line_MHz": 1.84}, "O2": {"Vzz_1e21_V_per_m2": 11.1, "asymmetry": 0.9, "Vzz_axis": "towards a neighbouring C", "isotope": "17O", "quadrupole_coupling_size_MHz": 6.85, "highest_NQR_line_MHz": 1.84}}}, "ground_state": {"method": "r²SCAN", "program": "dft", "energy_above_hull_meV_per_atom": 0, "magnetic_order": "none"}, "notes_on_the_results": {"notes": ["By Löwdin's projections, O1's p orbital along the axis of Vzz holds 1.43 electrons, and the two across it 1.71 each on average; O2's p orbital along the axis of Vzz holds 1.43 electrons, and the two across it 1.71 each on average. These counts move charge from anions to cations, so they compare only between sites with like neighbours, and to about 0.03 electron. In our tests such counts followed large changes of a gradient, but not always those of about 10%.", "Where the asymmetry is near 1, Vzz's sign and axis say little.", "The remaining notes are on the crystal's structure and ground state.", "The crystal's relaxation began in space group P2_1/c with 20 atoms in the primitive cell, and ended within 0.03 Å of the higher symmetry of space group Pnma."]}, "run_times": {"this_property": ["r²SCAN single point with electric field gradients (20 atoms, 144 k-points): 16 s on 4 vCPUs (AMD EPYC).", "r²SCAN single point (20 atoms, 144 k-points): 25 s on 4 vCPUs (AMD EPYC).", "Together these used 2.7 vCPU-minutes."]}}